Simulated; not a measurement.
{"formula": "Ba2PdP", "space_group": "P2_1/m", "property": "relaxed structure and formation energy", "method": {"name": "r²SCAN+rVV10", "program": "dft"}, "notes": ["A learned potential took the relaxation's first steps, and DFT finished it. No distortion of lower symmetry was looked for, except any that an order of spins or orbitals brings, so the crystal may be unstable against one.", "The hull is built from a list of measured and predicted phases of these elements, in the same method. Most of those were relaxed by a learned potential and then loosely by DFT, which in a few left the potential's cell as it was.", "In our tests the cohesive energies of 22 transition metals missed by 0.4 eV per atom on average, and a compound carries its elements' errors in proportion.", "The states at the Fermi level are averaged over about 0.1 eV.", "A label such as Ba1 counts that element's sites, in the structure's order.", "The formation energy is relative to bcc Ba, fcc Pd (ferromagnetic in r²SCAN+rVV10, unlike the real metal; the moments lower that metal by about 10 meV per Pd atom) and black P (measured enthalpies usually start from red P or else from white P, which lies higher).", "Our list of phases has no other structure of this formula, so none was compared."], "structure": {"cell": {"a": 6.246, "b": 4.536, "c": 8.859, "beta": 107.85}, "sites": [["Ba", "2e", 0.2076, 0.25, 0.4172], ["Ba", "2e", 0.7105, 0.25, 0.9366], ["Pd", "2e", 0.2047, 0.25, 0.765], ["P", "2e", 0.6606, 0.25, 0.2866]], "relaxed_in": "r²SCAN+rVV10", "before_relaxation": {"source": "a calculated one from the Alexandria database", "space_group": "P2_1/m", "cell": {"a": 6.344, "b": 4.567, "c": 9.028, "beta": 107.19}, "sites": [["Ba", "2e", 0.2097, 0.25, 0.4177], ["Ba", "2e", 0.7106, 0.25, 0.9383], ["Pd", "2e", 0.2025, 0.25, 0.764], ["P", "2e", 0.67, 0.25, 0.286]]}}, "values": {"formation_energy_eV_per_atom": -0.896, "energy_above_hull_meV_per_atom": 138, "cohesive_energy_eV_per_atom": 4.01, "band_gap_eV": 0.0, "states_at_fermi_level_per_eV_per_atom": 0.68, "unenhanced_sommerfeld_coefficient_mJ_per_K2_per_mol_of_atoms": 1.6, "density_g_per_cm3": 5.73, "volume_Å3_per_atom": 29.86, "magnetic_order": "none", "dimensions_of_bonding": 3, "is_polar": false, "nearest_neighbours_Å": {"Pd–P": 2.51, "Ba–Pd": 3.06}, "neighbours": {"Ba1": "3 Pd (1 at 3.09 and 2 at 3.44 Å) and 4 P (1 at 3.25 and 3 at 3.37 Å)", "Ba2": "4 Pd (1 at 3.06, 2 at 3.40 and 1 at 3.84 Å) and 3 P (1 at 3.21 and 2 at 3.41 Å)", "Pd": "2 P at 2.51 Å (129° apart) and 7 Ba at 3.06 to 3.84 Å", "P": "2 Pd at 2.51 Å (129° apart) and 7 Ba at 3.21 to 3.41 Å"}, "shortest_distances_of_other_pairs_Å": {"Ba–Ba": 3.89}, "lowest_mixture_of_other_formulas": [{"formula": "Ba3P2", "space_group": "I-42d", "share_of_atoms": 0.625, "formation_energy_eV_per_atom": -1.259, "structure_is_from": "the Materials Project"}, {"formula": "BaPd2", "space_group": "Fd-3m", "share_of_atoms": 0.375, "formation_energy_eV_per_atom": -0.657, "structure_is_from": "the Materials Project"}], "energy_above_that_mixture_meV_per_atom": 138}, "notes_on_the_results": {"notes": ["Through its 4 P, Ba1 shares edges with 5 Ba, and corners with 14 Ba (Ba–P–Ba 73 to 149°). Through its 3 P, Ba2 shares edges with 3 Ba, and corners with 12 Ba (Ba–P–Ba 73 to 149°). That count leaves out Pd.", "No lower state came from starting with parallel or opposed spins."], "on_the_method": {"known_error": "On compounds with a large volume per atom in our tests, it missed measured formation enthalpies by 0.06 eV per atom and volumes by 1.7% on average. Its competing phases and elements may have used any of our builds. Put on one zero, their energies agreed within 0.13 meV per atom in nine of ten, but about one magnetic run in fifty ended in another state."}}, "run_times": {"relaxation_and_ground_state": ["The learned potential PET-MAD, first guess at the structure, which DFT may not use (8 atoms): 12 s on 4 vCPUs (AMD EPYC).", "r²SCAN+rVV10 single point, 3 runs (8 atoms): from 11 s (140 k-points, light settings) to 16 s (36 k-points, spin-polarised) on 4 vCPUs (AMD EPYC), summing to 38 s.", "r²SCAN+rVV10 single point, 8 runs: from 8 s (8 atoms, 140 k-points, spin-polarised, light settings) to 21 s (16 atoms, 72 k-points, spin-polarised, light settings) on 16 vCPUs (AMD EPYC), summing to 1.7 min.", "r²SCAN+rVV10 relaxation (8 atoms, 168 k-points, 6 steps): 14 s on 16 vCPUs (AMD EPYC).", "r²SCAN+rVV10 single point with band energies (8 atoms, 200 k-points, bands at 272 k-points): 13 s on 16 vCPUs (AMD EPYC).", "Together these used 38 vCPU-minutes."]}}